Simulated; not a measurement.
{"formula": "Rb2Hg2UBr6", "space_group": "C2/m", "property": "band gap", "method": {"name": "HSE06, without phonons or spin–orbit coupling", "program": "dft", "known_error": "We have no test on such magnets, and in our tests on four magnetic dioxides of actinides HSE06 missed the measured gap by 0.3 eV on average."}, "notes": ["Whether the gap is direct is judged in the zone of the magnetic cell, which is twice as large as the crystal's primitive cell and folds its bands.", "Spin–orbit coupling, which is left out, splits a partly filled f shell, and may change this gap markedly.", "The remaining notes are on the crystal's structure and ground state.", "A partly filled 5f shell has several states in r²SCAN, and a calculation can end in one that is up to 0.1 eV per atom above the lowest, with another gap and another ranking of the magnetic orders.", "The ground state's moments on uranium are the spins alone, without the orbital moments that spin–orbit coupling brings. The real moments on uranium, and their order, may be quite different, or they may vanish.", "r²SCAN puts the filled 5f levels of uranium too high and the empty ones too low, so the real gap may be much wider than r²SCAN's, as it was by 1.5 to 2 eV in our tests of three dioxides.", "r²SCAN+rVV10 can choose the wrong magnetic order, or give one to a crystal that really has none."], "caution": "The crystal's structure or ground state is in some doubt; see the notes after the results.", "structure": {"cell": {"a": 7.904, "b": 15.684, "c": 7.746, "beta": 119.18}, "sites": [["Rb", "4g", 0, 0.3222, 0], ["Hg", "4h", 0, 0.189, 0.5], ["U", "2a", 0, 0, 0], ["Br", "4i", 0.2005, 0, 0.7864], ["Br", "8j", 0.2486, 0.127, 0.2416]], "relaxed_in": "r²SCAN+rVV10", "starting_structure": "a calculated one from the Alexandria database"}, "values": {"band_gap_eV": 2.31, "gap_type": "indirect", "least_direct_gap_eV": 2.42, "band_gap_with_spin_orbit_eV": null}, "ground_state": {"method": "r²SCAN+rVV10", "program": "dft", "energy_above_hull_meV_per_atom": 123, "band_gap_eV": 1.05, "band_gap_with_spin_orbit_eV": 0.83, "magnetic_order": "antiferromagnetic", "kind_of_order_is_decided_in_this_method": false}, "notes_on_the_results": {"notes": ["HSE06 with spin–orbit coupling isn't set up here for magnets. The change that the coupling makes in r²SCAN+rVV10 would leave a gap of 2.09 eV, but what it does to this partly filled shell there needn't hold in HSE06.", "The remaining notes are on the crystal's structure and ground state.", "The crystal's relaxation moved far from the starting structure.", "The crystal's strongest bonds, judged by their lengths, formed layers before its relaxation, and now form a three-dimensional network.", "The magnetic order is undecided, since the lowest states are too close to rank with confidence. The spins lie 7.7 Å or more apart and hardly couple, so they would be paramagnetic at all but the lowest temperatures."]}, "run_times": {"this_property": ["HSE06 single point with band energies, 2 runs (22 atoms, 10 k-points, bands at 7 k-points, spin-polarised): 17 to 22 min each on 32 vCPUs (Intel Xeon).", "PBEsol+U single point, 2 runs (22 atoms, 4 k-points, spin-polarised): 40 s to 5.6 min each on 4 vCPUs (Intel Xeon).", "PBEsol+U search for the lowest filling of the orbitals (22 atoms, 4 k-points, spin-polarised, light settings): 10 min on 4 vCPUs (Intel Xeon).", "Together these used 22 vCPU-hours."]}}